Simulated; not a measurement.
{"formula": "MgZr2", "space_group": "R-3m", "property": "surface energy and work function", "of": {"face": "(0 0 0 1)", "terminations": ["Zr, with Zr at 2.45 Å beneath it as cut", "Mg, with Zr at 2.66 Å beneath it as cut"]}, "method": {"name": "r²SCAN on a slab", "program": "dft", "known_error": "In our r²SCAN tests, work functions were 0.2 eV too low on average and up to 0.7 (37 faces of 16 crystals), and five elements' mean surface energies within 21% of measurement; compounds' are untested."}, "notes": ["The surface stress is rough: in our test on one face of a metal, it went from 0.8 to 1.9 N/m with the mesh and the thickness.", "The cut breaks 33.1 Mg–Zr (3.25 Å) bonds per nm², for the two new faces together.", "The slab's two sides differ, so its energy and stress are their means, and any pair of numbers is in the order of the terminations.", "The slab is bare and stoichiometric. A learned potential (PET-OMat) chose its cut and starting positions, from which r²SCAN relaxed it, with its middle held. A reconstruction may have been missed, and no other thickness was tried.", "The remaining notes are on the crystal's structure and ground state.", "A real form can lie above another if it is made at high pressure or temperature. DFT can also misrank two forms, as r²SCAN puts rutile above anatase, and hcp Co above bcc."], "caution": "The crystal's structure or ground state is in some doubt; see the notes after the results.", "values": {"mean_surface_energy_J_per_m2": 1.26, "work_function_eV": [4.22, 4.15], "mean_tensile_surface_stress_averaged_over_directions_N_per_m": 1.1, "outer_atoms_move_out_from_slab_middle_A": [{"Zr": -0.06}, {"Mg": 0.02}]}, "structure": {"cell": {"a": 3.237, "c": 23.326}, "sites": [["Mg", "3a", 0, 0, 0], ["Zr", "6c", 0, 0, 0.2193]], "relaxed_in": "r²SCAN", "starting_structure": "a calculated one from the Materials Project", "slab": {"atoms": 6, "thickness_A": 15.6, "surface_cell": {"a": 3.24, "b": 3.24, "gamma": 120.0}}}, "ground_state": {"method": "r²SCAN", "program": "dft", "energy_above_hull_meV_per_atom": 57, "magnetic_order": "none"}, "notes_on_the_results": {"notes": ["Another cut of this face gives 1.34 J/m².", "The remaining notes are on the crystal's structure and ground state.", "Another structure of this formula, one built by analogy in space group I4/mmm, lies 44 meV per atom below the crystal."]}, "run_times": {"this_property": ["The learned potential PET-OMat, first guess at the structure, which DFT may not use (3 atoms): 10 s on 4 vCPUs (AMD EPYC).", "The learned potential PET-OMat, screening and relaxations of candidate slabs, 3 runs (at most 112 atoms): from 24 s (1 face) to 87 s (13 faces) on 16 vCPUs (AMD EPYC), summing to 2.4 min.", "r²SCAN relaxation in a fixed cell, 5 runs (cell with vacuum): from 17 s (6 atoms, 144 k-points, 6 steps) to 69 s (36 atoms, 36 k-points, 6 steps) on 16 vCPUs (AMD EPYC), summing to 2.7 min.", "r²SCAN single point, 4 runs: from 26 s (6 atoms, 289 k-points, cell with vacuum) to 69 s (6 atoms, 1,632 k-points) on 4 vCPUs (AMD EPYC), summing to 2.8 min.", "r²SCAN single point, 5 runs: from 12 s (12 atoms, 170 k-points, cell with vacuum) to 52 s (36 atoms, 68 k-points, cell with vacuum) on 16 vCPUs (AMD EPYC), summing to 2.3 min.", "r²SCAN single point (3 atoms, 2,601 k-points): 12 s on 4 vCPUs (AMD EPYC 9R45).", "Together these used 2.2 vCPU-hours.", "These runs were for 5 cuts of its faces together."]}}